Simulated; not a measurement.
{"formula": "Ba3MgTa2O9", "space_group": "P-3m1", "property": "an insulator's quasiparticle gap, as photoemission measures it", "method": {"name": "G₀W₀, starting from the crystal as relaxed in r²SCAN", "program": "dft", "settings": {"start": "r²SCAN"}, "as_run": ["G₀W₀ from r²SCAN, by the DFT code, on the structure that r²SCAN relaxed in the DFT code, with the screening's full dependence on frequency and without spin–orbit coupling or phonons."], "by_quantity": ["band gap, least direct gap: G₀W₀ from r²SCAN"], "in_general": "One step of many-body perturbation theory corrects a starting functional's band edges for screened exchange and correlation. Excitons, phonons and spin–orbit coupling, which usually lower absorption edges, are left out. Started from r²SCAN it averaged 0.1 eV above 24 simple solids' measured gaps, and started from HSE06 0.3, scattering by 0.2. From r²SCAN, shallow filled d levels left gaps too narrow, by 1.4 eV in CuCl and 0.5 in ZnO, probably partly because our basis is incomplete. The DFT code calculates the quasiparticle levels. Our own scripts extrapolate them in plane waves and k-points, interpolate the corrections onto the crystal's denser bands, and for heavy atoms may estimate spin–orbit coupling from its effect in r²SCAN."}, "notes": ["G₀W₀ from r²SCAN, by the DFT code, on the structure that r²SCAN relaxed in the DFT code, with the screening's full dependence on frequency and without spin–orbit coupling or phonons."], "structure": {"cell": {"a": 5.781, "c": 7.102}, "sites": [["Ba", "1a", 0, 0, 0], ["Ba", "2d", "1/3", "2/3", 0.3363], ["Mg", "1b", 0, 0, 0.5], ["Ta", "2d", "1/3", "2/3", 0.823], ["O", "3e", 0.5, 0, 0], ["O", "6i", 0.1719, 0.8281, 0.6752]], "relaxed_in": "r²SCAN", "starting_structure": "a measured one from the Crystallography Open Database"}, "values": {"band_gap_by_G₀W₀_from_r²SCAN_in_eV": 5.43, "least_direct_gap_by_G₀W₀_from_r²SCAN_in_eV": 5.67, "excess_of_the_least_direct_gap_over_the_band_gap_by_G₀W₀_from_r²SCAN_in_eV": 0.24}, "notes_on_the_results": {"notes": ["Band gap by G₀W₀: 5.43 eV, indirect, from A to Γ. The least direct gap is 5.67 eV, at Γ.", "In r²SCAN, G₀W₀'s two edge states lie 3.89 eV apart. With bare exact exchange in place of r²SCAN's exchange and correlation they would lie 13.7 eV apart, so screening takes back 8.3 eV. The quasiparticles' weights Z are 0.76 at the top and 0.82 at the bottom.", "Convergence: 36 k-points, with the screening and the empty bands cut off at 100 eV, give an unconverged 5.08 eV. Extrapolating the mesh, from 18 and 36 points, changes that by 0.00 eV. Extrapolating the basis, by runs with harder PAW files and cutoffs of up to 260 eV on a coarser mesh, and by a remainder that is fitted to higher cutoffs in small cells, changes it by +0.35 eV. The numerical error is about ±0.08 eV, mostly from the basis.", "Spin–orbit coupling narrows r²SCAN's gap by 0.08 eV, and with its effect on each edge G₀W₀ would give about 5.35 eV."], "on_the_method": {"caveats": ["The numerical error is about ±0.08 eV, mostly from the basis."], "uncertainty_of_the_calculation": {"band gap": "0.08 eV"}}}, "run_times": {"this_calculation": ["G₀W₀@r²SCAN quasiparticle energies with their ground state, 4 runs (15 atoms): from 56 s (2×2×2 k-mesh, 527 bands, 100 eV screening cutoff) to 9.3 min (2×2×2 k-mesh, 1,063 bands, 165 eV screening cutoff) on 4 vCPUs (AMD EPYC), summing to 15 min.", "G₀W₀@r²SCAN quasiparticle energies with their ground state, 2 runs (15 atoms): 97 s (36 k-points, 527 bands, 100 eV screening cutoff) and 19 min (2×2×2 k-mesh, 2,031 bands, 260 eV screening cutoff) on 16 vCPUs.", "r²SCAN single point with band energies (15 atoms, 4×4×4 k-mesh, bands at 7 k-points): 5 s on 4 vCPUs (AMD EPYC).", "r²SCAN+SOC single point with band energies (15 atoms, 4×4×4 k-mesh, with a search for the band edges over many further k-points): 2.5 min on 16 vCPUs (Intel Xeon).", "Together these used 7.1 vCPU-hours."]}}